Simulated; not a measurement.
{"material": "amorphous SiO₂/largely crystalline HfO₂ with an oxide layer of 75% P and 25% Pa", "family": "dipole layers between amorphous silica and largely crystalline hafnia", "design": {"dopant": "P", "codopant": "Pa", "share": 25}, "added_cations_1e14_per_cm2": {"P": 5.44, "Pa": 1.81}, "method": "Learned potentials made this structure. NEP89 quenched the two films, and PET-MAD relaxed them, and then, with every mass set to 25 u, melted the middle of the stack at 5000 K, held it at 3200 K for 4.5 ps, cooled it to 1400 K in 9 ps and then to 100 K, and relaxed it. r²SCAN in our DFT code at 500 eV (PAW, Γ point, dipole correction) then relaxed it for up to 12 steps, towards 0.12 eV/Å. Atoms tagged 0 stayed where the potentials put them, and those tagged 2 moved as one body. The undoped stacks' and crystalline oxides' values were calculated beforehand in our DFT code, with the same PAW files. A threshold shift is the vacuum step of a blank, which is the same stack with a layer of HfO₂, less this stack's. In trials with P alone, no chain of bonds joined the silica to the hafnia in 3 of 16 cells. The shift of such a cell is that of two separate faces with the oxide between them, and not of a bonded gate stack.", "check_against_measurements": {"summary": "This method missed its check against measured shifts twice. At first, against the stack with no layer, only three of La, Al, Y, Mg and Sc had the right sign, where four were asked. The blank was brought in after that, and Ti, Ta, Sr and three lanthanides were tried, the last with Y standing in for them in the melt. Differences between layers were then 0.32 V off (root mean square), where 0.25 was allowed and predicting no change gives 0.44. Against the blank, ten of the 11 shifts were too negative, and two of the three measured as positive weren't reproduced. The most negative shift was about twice the largest reported for it, and for the four new elements with negative measured shifts, differences were no better than predicting none. So the check supports a large change's direction, and not its size. Most measured doses are unknown, and two values are inferred from abstracts. The other elements, and the gap, thickness and energy, are unchecked.", "properties": {"threshold shift": {"bar": "missed, with differences between layers 0.32 V off, where 0.25 was allowed and predicting no change gives 0.44, and two of three measured positive shifts not reproduced", "least_change_taken_as_resolved": "0.75 V"}}}, "limits": "There is no silicon channel, gate metal or fixed charge, and the layer was put at the interface by hand. The potentials have no explicit long-range electrostatics. PET-MAD's energies favour large dipoles more than r²SCAN's do, so it probably exaggerates differences between layers. The slab's free faces can set its gap. The melt's height is fixed by an assumed volume for each oxide, which the added thickness mostly repeats.", "zero_of_the_shifts": "The blank only adds HfO₂ to HfO₂, which should shift nothing, yet its vacuum step lies 0.26 ± 0.05 V from that of the stack with no layer, for an unknown cause. So the zero of these shifts is unsure by about that much, and those from the blank were mostly more negative than the measured ones.", "cells": 126, "threshold_shift_V": {"mean": -0.594, "standard_error": 0.094}, "added_thickness_angstrom": {"mean": 3.805, "standard_error": 0.026}, "slab_gap_r2SCAN_plus_HSE06_opening_eV": {"mean": 4.011, "standard_error": 0.053}, "energy_per_cation_from_crystalline_oxide_eV": {"mean": -0.605, "standard_error": 0.032}, "single_cells_shifts_V": [-0.08, 0.59, 0.32, -0.78, -0.71, -0.53, -0.61, -1.55, 0.67, -1.56, -2.47, -0.89, -0.65, 0.74, -2.07, -2.14, -0.15, -0.56, -1.64, -1.83, -0.56, -0.55, 0.81, -0.52, -1.47, -0.49, -0.1, -3.2, -0.97, -0.35, 0.8, 1.47, -0.93, -2.18, -0.06, 0.49, -0.78, -0.22, 0.23, -1.35, -0.43, -0.88, -0.68, 1.2, 0.25, 0.12, 0.46, -0.74, -1.03, -0.62, -1.07, -0.53, -0.96, -0.87, -1.13, -0.25, 0.05, -0.41, 0.31, -3.96, -1.37, -2.87, -1.11, -1.8, -1.04, 0.28, 2.18, 0.22, -3.17, -0.41, 1.72, -0.3, -0.14, -0.01, -1.69, -1.64, 0.45, -0.56, -2.75, 1.44, -0.79, 0.28, -1.22, -1.13, -0.76, -0.83, 0.5, -1.62, 0.28, -2.12, -1.43, -0.86, -0.55, -1.0, -2.74, -1.99, -1.16, -0.47, 0.3, 0.44, -1.07, -0.96, 0.27, -1.62, 0.65, 0.98, -0.12, -1.15, -1.46, -0.64, -1.16, -1.12, -0.55, -0.14, -1.16, -0.62, 2.07, -0.5, 0.47, 0.69, -0.11, -0.42, -0.15, 0.61, -0.22, -0.95], "report": "Means over 126 cells, each ± its standard error. Learned potentials melted, quenched and relaxed them, and r²SCAN relaxed their middles further.\nLeft out: 2 because the gap was under 0.2 eV.\nThreshold shift from the blank: −0.59 ± 0.09 V. Single cells scatter by 1.05 V, with quartiles of −1.13, −0.56 and +0.10 V.\nThat is a dipole of −0.22 ± 0.03 D for each added cation, counted positive where the hafnia's side is positive.\nFrom the stack with no layer, the shift would be −0.33 ± 0.10 V. The check against measurements didn't settle which zero is better.\nFormal ionic charges on the same atoms, with no electronic screening, would give −1.91 ± 0.32 V from the blank.\nIn 4 of the cells, HSE06 at fixed atoms moves the shift by −0.03 ± 0.03 V. That isn't included.\nNo measured shift was compared for P.\nNo measured shift was compared for Pa.\nP: effective coordination number 3.9, with P–O bonds of 1.54 Å. Of its oxygens, 16% also bind Si and 57% Hf. Its depths have a standard deviation of 1.9 Å.\nPa: effective coordination number 5.0, with Pa–O bonds of 2.16 Å. Of its oxygens, 14% also bind Si and 49% Hf. Its depths have a standard deviation of 2.0 Å.\nAgainst the stack with no layer, Si–O–Si bridges change by +0.9 ± 0.2 a cell, and oxygens on just one Si by −1.8 ± 0.3. Against the blank, whose HfO₂ itself opens about two bridges, they change by +3.0 ± 0.1 and −5.9 ± 0.3.\nThickness added to the stack with no layer: +3.80 ± 0.03 Å. The melt was held 3.65 Å taller, by an assumed 50.2 Å³ for each added cation with its oxygen, so this thickness mostly repeats an input.\nGap of the whole slab: 4.01 ± 0.05 eV, against 5.10 in the blank. It is r²SCAN's mean of 2.48 eV, plus the 1.53 eV that HSE06 adds in 4 of the cells.\nIn r²SCAN the highest filled state lies 94% on O, with 40% in the two unmelted outer layers. In r²SCAN the lowest empty state lies 87% on Pa, 11% on O, with 2% in the two unmelted outer layers. A state's shares are as our DFT code divides it among the atoms, and another division would give other shares.\nEnergy to take in a cation from P₂O₅ (space group 62, relaxed in r²SCAN in VASP) and Pa₂O₅ (space group 15, relaxed in r²SCAN in VASP): −0.60 ± 0.03 eV. It includes what the fast quench leaves in the glass.\nIn trials with P alone, no chain of bonds joined the silica to the hafnia in 3 of 16 cells. The shift of such a cell is that of two separate faces with the oxide between them, and not of a bonded gate stack.\nr²SCAN's root mean square force on the melted atoms was 0.32 eV/Å before it relaxed them. The largest force left in a cell has a median of 0.10 eV/Å, and is at most 2.11.", "run_times": ["melt and quench of 2 cells with the learned potential PET-MAD, 64 runs (172 atoms): 2,131 to 17,304 s each on 4 vCPUs (AMD EPYC, Intel Xeon).", "r²SCAN relaxation in our DFT code, 128 runs (172 atoms): 285 to 2,963 s each on 16 vCPUs (AMD EPYC, Intel Xeon).", "HSE06 single point in our DFT code, 4 runs (172 atoms): 396 to 627 s each on 16 vCPUs (AMD EPYC)."]}